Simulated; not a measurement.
{"material": "ScAs on β-Ga₂O₃(100)", "family": "contacts to zinc oxide and gallium oxide", "design": {"semiconductor": "beta-Ga2O3", "face": "(100)", "contact": "ScAs"}, "name": "ScAs on β-Ga₂O₃(100)", "semiconductor": "beta-Ga2O3", "semiconductor_face": "(100)", "contact": "ScAs", "contact_structure": "rock salt", "contact_space_group": "Fm-3m", "spin": "none, so any magnetic order is left out", "terminating_element": null, "segregated_element": null, "method": "Periodic cells of alternating semiconductor and contact, each with two interfaces and its own orientation of the contact, which takes the strain. The learned potential PET-MAD chose each cell's endings and arrangement. The DFT code then relaxed all but the semiconductor's middle in r²SCAN (PAW, 480 eV). A barrier joins r²SCAN's Fermi level to the bulk's HSE06 band edges through the electrostatic potential in that middle. It and the interface energy are means of the cell's two interfaces. The interface energy is against the bulk semiconductor and the strained contact, whose strain energy is the learned potential's, at the chemical potentials given, which are in the middle of any range that is left free, and against the pure element for any added atoms. That with no reservoir has each cell at the potentials that favour it least, of those that the two crystals allow. A relaxation has settled once its forces are under 0.12 eV/Å and the next step promises under 0.03 eV, or once they are under 0.35 eV/Å and two steps have gained under 0.03 eV.", "check_against_measurements": {"summary": "This method failed its comparison with measurements on such contacts. Against published electron barriers of 28 contacts on ZnO and β-Ga₂O₃, it was 0.57 eV off (root mean square), and 0.28 eV too low on average. The difference between two contacts was 0.75 eV off, which is worse than the 0.25 eV of predicting none, as it makes barriers vary with the metal far more than measured ones do. Compounds and interface energies are unchecked. That comparison came before the search was made to favour stoichiometric faces, and a rerun of most of its cases was still worse than predicting none. The calculated gaps of ZnO and β-Ga₂O₃ are only 2.50 and 4.19 eV, against a measured 3.35 (as quoted in Allen's thesis, University of Canterbury, 2008) and 4.88 (as quoted by Mock et al., Physical Review B 96, 245205, 2017), so hole barriers are probably too low. So these values are this method's, and aren't known to be a real contact's.", "properties": {}}, "notes": ["arsenic's chemical potential is against its layers as r²SCAN relaxed them, which lie much further apart than in grey arsenic", "every interface is clean and at 0 K; the search lets the outer 3 to 4 Å of each crystal mix, which for a reactive metal can take up most or all of the contact, as that may be only 11 Å thick", "the search is short and can miss the lowest arrangement, and the barriers have no image lowering or band bending", "the k-mesh is shifted to leave out the zone's centre, so states at a band's very edge aren't sampled; a negative barrier means that the Fermi level lies in the band, and its size is rough", "in choosing the cells, any more or less O than a stoichiometric face has was priced at whichever end of the semiconductor's range of chemical potentials favours it least"], "caution": "Some of these results are doubtful; see the notes after them.", "electron_barrier_eV": 0.17, "hole_barrier_eV": 4.02, "hse06_band_gap_eV": 4.19, "interface_energy_J_per_m2": -1.3, "interface_energy_with_no_reservoir_J_per_m2": 0.73, "values_are": "means over the cells", "cells_without_a_result": 0, "barrier_standard_error_eV": 0.26, "barrier_standard_error_is": "from the difference between a cell's two interfaces", "chemical_potentials_against_the_elements_eV": {"Ga": -2.61, "O": -1.74, "Sc": -1.61, "As": -1.61}, "cells": [{"contact_face": "(311)", "contact_strains_percent": [0.0, -5.3], "area_angstrom2": 70.6, "formula": "As21Ga72O112Sc28", "electron_barrier_eV": 0.12, "hole_barrier_eV": 4.07, "interface_energy_J_per_m2": -1.09, "rough_electron_barriers_at_the_semiconductors_upper_and_lower_faces_from_the_field_in_its_middle_eV": [-0.08, 0.32], "k_mesh": [4, 4, 1], "largest_force_eV_per_angstrom": 0.091, "relaxation_settled": true, "thickest_mixed_layer_angstrom": 2.1, "contact_atoms": 49, "contact_atoms_over_3.6_angstrom_from_the_semiconductors": 22, "structure_from_the_learned_potential": {"lattice_angstrom": [[6.077, 5.808, 0.0], [-6.077, 5.808, 0.0], [0.784, 1.467, 42.095]], "species": ["As", "As", "As", "Sc", "Sc", "Sc", "As", "As", "As", "Sc", "Sc", "O", "O", "Sc", "Ga", "O", "Ga", "O", "Ga", "Sc", "Sc", "O", "Ga", "O", "O", "O", "O", "O", "O", "O", "O", "Ga", "O", "O", "O", "Ga", "Ga", "Ga", "Ga", "Ga", "Ga", "Ga", "O", "O", "O", "O", "O", "O", "O", "O", "Ga", "Ga", "Ga", "Ga", "Ga", "Ga", "Ga", "Ga", "O", "O", "O", "O", "O", "O", "O", "O", "O", "O", "O", "O", "O", "O", "O", "O", "Ga", "Ga", "Ga", "Ga", "Ga", "Ga", "Ga", "Ga", "O", "O", "O", "O", "O", "O", "O", "O", "Ga", "Ga", "Ga", "Ga", "Ga", "Ga", "Ga", "Ga", "O", "O", "O", "O", "O", "O", "O", "O", "O", "O", "O", "O", "O", "O", "O", "O", "Ga", "Ga", "Ga", "Ga", "Ga", "Ga", "Ga", "Ga", "O", "O", "O", "O", "O", "O", "O", "O", "Ga", "Ga", "Ga", "Ga", "Ga", "Ga", "Ga", "Ga", "O", "O", "O", "O", "O", "O", "O", "O", "O", "O", "O", "O", "O", "O", "O", "Ga", "O", "Ga", "Ga", "Ga", "Ga", "Ga", "Ga", "Ga", "O", "O", "O", "O", "O", "O", "O", "O", "Ga", "Ga", "Ga", "Ga", "Ga", "Ga", "O", "O", "Ga", "Ga", "O", "O", "O", "O", "O", "O", "O", "Ga", "O", "O", "Ga", "Sc", "Ga", "Sc", "Ga", "O", "O", "O", "Sc", "Sc", "O", "O", "Sc", "As", "As", "As", "Sc", "Sc", "Sc", "As", "As", "As", "Sc", "Sc", "Sc", "As", "As", "As", "Sc", "Sc", "Sc", "As", "As", "As", "Sc", "Sc", "Sc", "As", "As", "As", "Sc", "Sc", "Sc"], "cartesian_positions_angstrom": [[1.026, 2.419, -17.784], [1.071, 6.24, -17.732], [0.879, 10.17, -17.447], [2.575, 8.23, -16.756], [2.678, 4.302, -16.666], [-3.532, 6.314, -16.65], [-1.869, 4.317, -15.877], [-1.652, 8.197, -15.742], [4.036, 6.385, -15.273], [0.152, 2.445, -15.363], [0.023, 6.022, -15.368], [1.328, 4.222, -15.143], [-4.758, 6.577, -15.009], [-0.072, 10.527, -14.629], [1.676, 8.239, -14.006], [-0.119, 5.722, -13.366], [-1.624, 7.748, -13.25], [-0.162, 2.934, -13.218], [-4.126, 6.323, -13.058], [-1.737, 4.479, -13.136], [1.438, 4.291, -13.129], [-0.009, 8.818, -13.023], [-1.315, 1.332, -12.982], [-5.988, 5.837, -12.91], [-2.886, 2.745, -12.838], [2.979, 3.066, -12.822], [-1.519, 7.387, -11.212], [-1.461, 1.542, -11.054], [-1.492, 4.228, -11.047], [1.504, 1.62, -11.032], [1.494, 7.426, -11.04], [0.052, 8.844, -10.982], [1.421, 4.286, -11.01], [1.58, 10.07, -10.96], [-1.522, 10.001, -10.903], [2.949, 8.688, -10.85], [3.06, 2.95, -10.857], [0.016, 2.884, -10.698], [-1.51, 5.87, -10.076], [-4.549, 5.835, -9.988], [1.486, 5.911, -10.001], [4.572, 5.754, -9.97], [-2.998, 5.89, -9.03], [3.022, 5.872, -9.022], [-0.037, 5.843, -9.016], [0.012, 0.114, -8.988], [0.004, 8.678, -8.998], [-3.007, 2.881, -8.946], [3.018, 2.88, -8.95], [-0.007, 2.909, -8.857], [-1.501, 8.722, -7.918], [1.509, 8.726, -7.915], [1.543, 2.926, -7.821], [-1.543, 2.93, -7.81], [-3.03, 5.757, -7.042], [3.036, 5.753, -7.039], [-0.008, 5.762, -7.036], [0.003, 11.542, -7.032], [4.555, 4.536, -7.072], [-4.546, 4.54, -7.07], [1.518, 4.554, -7.02], [-1.523, 4.548, -6.991], [1.516, 7.155, -6.923], [-1.516, 7.159, -6.914], [-4.546, 7.142, -6.896], [4.55, 7.142, -6.892], [-3.04, 5.959, -5.073], [0.002, 0.144, -5.078], [0.003, 5.962, -5.072], [3.037, 5.956, -5.075], [-3.038, 8.578, -4.931], [0.0, 2.77, -4.931], [0.0, 8.578, -4.931], [3.038, 8.578, -4.931], [-1.519, 7.369, -4.864], [1.519, 1.561, -4.864], [1.519, 7.369, -4.864], [-1.519, 1.561, -4.864], [-3.038, 4.38, -4.054], [0.0, 10.188, -4.054], [0.0, 4.38, -4.054], [3.038, 4.38, -4.054], [-1.519, 4.423, -3.02], [-4.557, 4.423, -3.02], [1.519, 4.423, -3.02], [4.557, 4.423, -3.02], [-1.519, 7.234, -2.931], [-4.557, 7.234, -2.931], [1.519, 7.234, -2.931], [4.557, 7.234, -2.931], [0.0, 7.276, -1.897], [-3.038, 7.276, -1.897], [3.038, 7.276, -1.897], [0.0, 1.469, -1.897], [-1.519, 4.288, -1.087], [1.519, 10.096, -1.087], [1.519, 4.288, -1.087], [-1.519, 10.096, -1.087], [0.0, 3.079, -1.02], [-3.038, 3.079, -1.02], [3.038, 3.079, -1.02], [0.0, 8.886, -1.02], [0.0, 5.69, -0.913], [-3.038, 5.69, -0.913], [3.038, 5.69, -0.913], [0.0, 11.498, -0.913], [-1.519, 4.504, 0.913], [-4.557, 4.504, 0.913], [1.519, 4.504, 0.913], [4.557, 4.504, 0.913], [-1.519, 7.116, 1.02], [-4.557, 7.116, 1.02], [1.519, 7.116, 1.02], [4.557, 7.116, 1.02], [0.0, 5.907, 1.087], [-3.038, 5.907, 1.087], [3.038, 5.907, 1.087], [0.0, 0.099, 1.087], [-1.519, 2.918, 1.897], [1.519, 8.726, 1.897], [1.519, 2.918, 1.897], [-1.519, 8.726, 1.897], [0.0, 2.961, 2.931], [-3.038, 2.961, 2.931], [3.038, 2.961, 2.931], [0.0, 8.769, 2.931], [0.0, 5.772, 3.02], [-3.038, 5.772, 3.02], [3.038, 5.772, 3.02], [0.0, 11.58, 3.02], [1.519, 5.814, 4.054], [-1.519, 5.814, 4.054], [4.557, 5.814, 4.054], [-4.557, 5.814, 4.054], [0.0, 2.826, 4.864], [3.038, 8.634, 4.864], [-3.038, 8.634, 4.864], [0.0, 8.634, 4.864], [1.519, 1.616, 4.931], [-1.519, 1.616, 4.931], [-1.519, 7.424, 4.931], [1.519, 7.424, 4.931], [1.52, 4.233, 5.075], [-1.521, 4.237, 5.073], [-1.519, 10.045, 5.075], [1.521, 10.05, 5.075], [-0.014, 8.859, 6.9], [-3.023, 3.052, 6.905], [0.008, 3.039, 6.917], [3.031, 3.044, 6.921], [0.007, 5.661, 6.997], [3.033, 5.653, 7.012], [-0.017, 11.477, 7.053], [-4.566, 4.471, 7.009], [-3.027, 5.656, 7.077], [-1.499, 4.449, 7.029], [4.544, 4.448, 7.037], [1.515, 4.442, 7.048], [3.056, 7.27, 7.843], [-0.005, 7.272, 7.845], [-3.045, 7.286, 7.915], [0.003, 1.474, 7.92], [1.527, 7.262, 8.902], [-1.496, 7.294, 8.955], [1.497, 10.092, 8.935], [4.535, 7.308, 8.974], [1.518, 1.516, 8.991], [-1.445, 4.313, 9.004], [-1.569, 10.149, 9.017], [1.506, 4.368, 9.043], [-3.035, 4.36, 9.87], [-0.008, 10.185, 9.956], [3.014, 4.387, 10.059], [0.019, 4.33, 10.094], [1.525, 7.385, 10.777], [-1.536, 7.325, 10.86], [-3.026, 5.896, 10.909], [-0.016, 0.145, 10.927], [-1.506, 1.498, 10.896], [-4.54, 7.137, 10.945], [0.043, 8.608, 10.984], [3.008, 8.64, 10.997], [-3.051, 8.605, 11.046], [0.062, 5.945, 11.101], [2.969, 5.957, 11.135], [0.008, 2.796, 11.165], [-1.561, 7.336, 12.81], [-2.645, 4.359, 12.762], [-1.549, 1.527, 12.886], [-4.481, 7.258, 12.937], [-0.315, 10.119, 13.036], [-0.24, 5.917, 13.162], [-2.917, 8.6, 13.182], [3.191, 5.931, 13.312], [0.012, 2.426, 13.3], [-4.414, 4.278, 13.397], [1.448, 7.02, 13.452], [0.511, 4.17, 13.842], [1.537, 8.446, 14.976], [-4.61, 5.872, 15.026], [0.273, 1.824, 15.162], [0.136, 9.885, 15.216], [1.644, 3.605, 15.453], [-2.61, 7.607, 15.998], [3.249, 5.809, 15.973], [-2.584, 3.985, 16.001], [-1.031, 1.885, 16.762], [-1.024, 9.705, 16.828], [-1.123, 5.814, 17.15], [0.649, 7.746, 17.662], [-5.44, 5.818, 17.798], [0.58, 3.853, 17.837], [-3.783, 7.728, 18.611], [-3.791, 3.853, 18.567], [2.288, 5.818, 18.531], [-2.16, 5.801, 19.541], [3.968, 7.734, 19.393], [3.958, 3.879, 19.407], [5.613, 5.796, 20.274], [-0.454, 7.769, 20.268], [-0.48, 3.856, 20.33], [1.21, 9.681, 21.136], [1.196, 5.81, 21.091], [1.211, 1.925, 21.13], [2.906, 3.887, 21.883], [-3.23, 5.805, 22.048], [2.889, 7.723, 21.887], [-1.569, 7.757, 22.842], [-1.569, 3.85, 22.881], [4.538, 5.8, 22.878], [0.148, 1.918, 23.553], [0.122, 9.656, 23.663], [0.08, 5.818, 23.582]]}, "structure_relaxed_in_r2scan": {"lattice_angstrom": [[6.077, 5.808, 0.0], [-6.077, 5.808, 0.0], [0.704, 1.323, 42.258]], "species": ["As", "As", "As", "Sc", "Sc", "Sc", "As", "As", "As", "Sc", "Sc", "O", "O", "Sc", "Ga", "O", "Ga", "O", "Ga", "Sc", "Sc", "O", "Ga", "O", "O", "O", "O", "O", "O", "O", "O", "Ga", "O", "O", "O", "Ga", "Ga", "Ga", "Ga", "Ga", "Ga", "Ga", "O", "O", "O", "O", "O", "O", "O", "O", "Ga", "Ga", "Ga", "Ga", "Ga", "Ga", "Ga", "Ga", "O", "O", "O", "O", "O", "O", "O", "O", "O", "O", "O", "O", "O", "O", "O", "O", "Ga", "Ga", "Ga", "Ga", "Ga", "Ga", "Ga", "Ga", "O", "O", "O", "O", "O", "O", "O", "O", "Ga", "Ga", "Ga", "Ga", "Ga", "Ga", "Ga", "Ga", "O", "O", "O", "O", "O", "O", "O", "O", "O", "O", "O", "O", "O", "O", "O", "O", "Ga", "Ga", "Ga", "Ga", "Ga", "Ga", "Ga", "Ga", "O", "O", "O", "O", "O", "O", "O", "O", "Ga", "Ga", "Ga", "Ga", "Ga", "Ga", "Ga", "Ga", "O", "O", "O", "O", "O", "O", "O", "O", "O", "O", "O", "O", "O", "O", "O", "Ga", "O", "Ga", "Ga", "Ga", "Ga", "Ga", "Ga", "Ga", "O", "O", "O", "O", "O", "O", "O", "O", "Ga", "Ga", "Ga", "Ga", "Ga", "Ga", "O", "O", "Ga", "Ga", "O", "O", "O", "O", "O", "O", "O", "Ga", "O", "O", "Ga", "Sc", "Ga", "Sc", "Ga", "O", "O", "O", "Sc", "Sc", "O", "O", "Sc", "As", "As", "As", "Sc", "Sc", "Sc", "As", "As", "As", "Sc", "Sc", "Sc", "As", "As", "As", "Sc", "Sc", "Sc", "As", "As", "As", "Sc", "Sc", "Sc", "As", "As", "As", "Sc", "Sc", "Sc"], "cartesian_positions_angstrom": [[1.067, 2.492, -17.88], [1.117, 6.295, -17.804], [1.012, 10.226, -17.644], [2.69, 8.264, -16.991], [2.735, 4.37, -16.736], [-3.452, 6.407, -16.797], [-1.824, 4.374, -15.874], [-1.592, 8.21, -15.885], [4.091, 6.443, -15.371], [0.262, 2.497, -15.393], [0.144, 6.129, -15.335], [1.416, 4.258, -15.196], [-4.515, 6.817, -15.119], [-0.383, 10.089, -14.266], [2.2, 9.03, -14.33], [0.088, 5.722, -13.382], [-1.872, 7.532, -13.244], [-0.077, 2.964, -13.226], [-4.112, 5.829, -13.551], [-1.571, 4.589, -13.082], [1.52, 4.273, -13.169], [-0.299, 8.675, -12.923], [-1.251, 1.393, -13.043], [-6.004, 5.842, -13.003], [-2.715, 2.782, -12.851], [3.032, 3.11, -12.752], [-1.558, 7.37, -10.999], [-1.432, 1.56, -11.032], [-1.464, 4.246, -10.983], [1.506, 1.685, -10.871], [1.509, 7.439, -10.977], [-0.003, 8.769, -11.008], [1.428, 4.304, -10.982], [1.551, 10.037, -10.951], [-1.53, 10.004, -10.802], [2.957, 8.695, -10.898], [3.061, 2.931, -10.817], [0.041, 2.895, -10.671], [-1.522, 5.848, -9.966], [-4.563, 5.832, -10.039], [1.491, 5.903, -9.996], [4.576, 5.789, -9.96], [-3.049, 5.834, -8.97], [3.023, 5.884, -8.979], [-0.01, 5.831, -8.946], [0.021, 0.092, -8.953], [0.004, 8.677, -8.946], [-3.008, 2.891, -8.933], [3.017, 2.907, -8.868], [-0.018, 2.936, -8.805], [-1.496, 8.736, -7.897], [1.515, 8.73, -7.919], [1.531, 2.931, -7.801], [-1.559, 2.937, -7.804], [-3.048, 5.743, -7.034], [3.035, 5.747, -7.037], [-0.005, 5.755, -7.019], [0.007, 11.532, -7.033], [4.557, 4.535, -6.992], [-4.554, 4.512, -6.98], [1.517, 4.543, -6.934], [-1.533, 4.542, -6.929], [1.524, 7.158, -6.876], [-1.522, 7.155, -6.872], [-4.556, 7.14, -6.851], [4.548, 7.147, -6.856], [-3.043, 5.969, -5.031], [-0.002, 0.155, -5.038], [-0.001, 5.972, -5.029], [3.036, 5.967, -5.033], [-3.038, 8.578, -4.931], [0.0, 2.77, -4.931], [0.0, 8.578, -4.931], [3.038, 8.578, -4.931], [-1.519, 7.369, -4.864], [1.519, 1.561, -4.864], [1.519, 7.369, -4.864], [-1.519, 1.561, -4.864], [-3.038, 4.38, -4.054], [0.0, 10.188, -4.054], [0.0, 4.38, -4.054], [3.038, 4.38, -4.054], [-1.519, 4.423, -3.02], [-4.557, 4.423, -3.02], [1.519, 4.423, -3.02], [4.557, 4.423, -3.02], [-1.519, 7.234, -2.931], [-4.557, 7.234, -2.931], [1.519, 7.234, -2.931], [4.557, 7.234, -2.931], [0.0, 7.276, -1.897], [-3.038, 7.276, -1.897], [3.038, 7.276, -1.897], [0.0, 1.469, -1.897], [-1.519, 4.288, -1.087], [1.519, 10.096, -1.087], [1.519, 4.288, -1.087], [-1.519, 10.096, -1.087], [0.0, 3.079, -1.02], [-3.038, 3.079, -1.02], [3.038, 3.079, -1.02], [0.0, 8.886, -1.02], [0.0, 5.69, -0.913], [-3.038, 5.69, -0.913], [3.038, 5.69, -0.913], [0.0, 11.498, -0.913], [-1.519, 4.504, 0.913], [-4.557, 4.504, 0.913], [1.519, 4.504, 0.913], [4.557, 4.504, 0.913], [-1.519, 7.116, 1.02], [-4.557, 7.116, 1.02], [1.519, 7.116, 1.02], [4.557, 7.116, 1.02], [0.0, 5.907, 1.087], [-3.038, 5.907, 1.087], [3.038, 5.907, 1.087], [0.0, 0.099, 1.087], [-1.519, 2.918, 1.897], [1.519, 8.726, 1.897], [1.519, 2.918, 1.897], [-1.519, 8.726, 1.897], [0.0, 2.961, 2.931], [-3.038, 2.961, 2.931], [3.038, 2.961, 2.931], [0.0, 8.769, 2.931], [0.0, 5.772, 3.02], [-3.038, 5.772, 3.02], [3.038, 5.772, 3.02], [0.0, 11.58, 3.02], [1.519, 5.814, 4.054], [-1.519, 5.814, 4.054], [4.557, 5.814, 4.054], [-4.557, 5.814, 4.054], [0.0, 2.826, 4.864], [3.038, 8.634, 4.864], [-3.038, 8.634, 4.864], [0.0, 8.634, 4.864], [1.519, 1.616, 4.931], [-1.519, 1.616, 4.931], [-1.519, 7.424, 4.931], [1.519, 7.424, 4.931], [1.52, 4.225, 5.038], [-1.52, 4.229, 5.037], [-1.517, 10.036, 5.039], [1.519, 10.041, 5.041], [-0.007, 8.858, 6.864], [-3.031, 3.051, 6.863], [0.002, 3.042, 6.878], [3.039, 3.046, 6.878], [0.007, 5.666, 6.939], [3.039, 5.66, 6.942], [-0.012, 11.485, 6.98], [-4.564, 4.474, 7.012], [-3.031, 5.669, 6.994], [-1.506, 4.457, 7.021], [4.552, 4.454, 7.034], [1.52, 4.448, 7.034], [3.052, 7.265, 7.822], [-0.001, 7.267, 7.833], [-3.043, 7.277, 7.89], [-0.004, 1.465, 7.9], [1.53, 7.249, 8.86], [-1.497, 7.292, 8.902], [1.498, 10.119, 8.92], [4.528, 7.308, 8.918], [1.518, 1.535, 8.922], [-1.469, 4.336, 8.957], [-1.549, 10.162, 8.977], [1.522, 4.381, 8.983], [-3.037, 4.376, 9.895], [-0.006, 10.178, 9.983], [3.027, 4.4, 10.025], [0.019, 4.331, 10.029], [1.528, 7.356, 10.759], [-1.54, 7.328, 10.843], [-3.031, 5.96, 10.826], [-0.027, 0.178, 10.85], [-1.497, 1.521, 10.877], [-4.561, 7.18, 10.907], [0.043, 8.557, 10.894], [2.999, 8.614, 10.93], [-3.029, 8.632, 10.992], [0.079, 5.914, 11.055], [2.979, 5.958, 11.094], [0.002, 2.793, 11.034], [-1.532, 7.315, 12.779], [-2.683, 4.294, 12.875], [-1.571, 1.57, 12.852], [-4.488, 7.316, 12.841], [-0.305, 10.141, 13.321], [-0.234, 5.853, 13.13], [-2.921, 8.55, 13.172], [3.247, 5.879, 13.31], [0.007, 2.325, 13.402], [-4.434, 4.128, 13.449], [1.466, 6.912, 13.431], [0.42, 4.093, 13.885], [1.543, 8.297, 15.038], [-4.587, 5.759, 15.357], [0.292, 1.716, 15.21], [0.091, 9.725, 15.252], [1.645, 3.539, 15.459], [-2.615, 7.525, 16.029], [3.255, 5.724, 15.963], [-2.587, 3.874, 16.042], [-1.011, 1.814, 16.838], [-1.038, 9.588, 16.916], [-1.097, 5.72, 17.192], [0.651, 7.654, 17.71], [-5.469, 5.712, 17.87], [0.602, 3.768, 17.86], [-3.775, 7.65, 18.676], [-3.782, 3.756, 18.645], [2.293, 5.724, 18.603], [-2.155, 5.712, 19.566], [3.967, 7.641, 19.442], [3.949, 3.789, 19.469], [5.602, 5.708, 20.352], [-0.458, 7.675, 20.33], [-0.469, 3.771, 20.356], [1.21, 9.587, 21.169], [1.195, 5.726, 21.143], [1.206, 1.841, 21.162], [2.894, 3.795, 21.955], [-3.238, 5.722, 22.078], [2.884, 7.638, 21.955], [-1.557, 7.675, 22.868], [-1.544, 3.765, 22.864], [4.526, 5.714, 22.908], [0.149, 1.813, 23.619], [0.113, 9.594, 23.72], [0.083, 5.739, 23.63]]}}, {"contact_face": "(100)", "contact_strains_percent": [-0.7, -5.1], "area_angstrom2": 70.6, "formula": "As21Ga65O104Sc26", "electron_barrier_eV": 0.15, "hole_barrier_eV": 4.03, "interface_energy_J_per_m2": -1.54, "rough_electron_barriers_at_the_semiconductors_upper_and_lower_faces_from_the_field_in_its_middle_eV": [0.65, -0.34], "k_mesh": [4, 4, 1], "largest_force_eV_per_angstrom": 0.054, "relaxation_settled": true, "thickest_mixed_layer_angstrom": 3.3, "contact_atoms": 47, "contact_atoms_over_3.6_angstrom_from_the_semiconductors": 27, "structure_from_the_learned_potential": {"lattice_angstrom": [[6.077, 5.808, 0.0], [-6.077, 5.808, 0.0], [3.63, 2.131, 39.509]], "species": ["Sc", "Sc", "Sc", "As", "As", "Sc", "Sc", "As", "As", "As", "As", "Sc", "O", "O", "O", "O", "O", "Sc", "O", "O", "Sc", "Sc", "O", "Ga", "Ga", "Ga", "Ga", "Ga", "O", "O", "O", "O", "O", "O", "O", "O", "Ga", "Ga", "Ga", "Ga", "Ga", "Ga", "Ga", "Ga", "O", "O", "O", "O", "O", "O", "O", "O", "O", "O", "O", "O", "O", "O", "O", "O", "Ga", "Ga", "Ga", "Ga", "Ga", "Ga", "Ga", "Ga", "O", "O", "O", "O", "O", "O", "O", "O", "Ga", "Ga", "Ga", "Ga", "Ga", "Ga", "Ga", "Ga", "O", "O", "O", "O", "O", "O", "O", "O", "O", "O", "O", "O", "O", "O", "O", "O", "Ga", "Ga", "Ga", "Ga", "Ga", "Ga", "Ga", "Ga", "O", "O", "O", "O", "O", "O", "O", "O", "Ga", "Ga", "Ga", "Ga", "Ga", "Ga", "Ga", "Ga", "O", "O", "O", "O", "O", "O", "O", "O", "O", "O", "O", "O", "O", "O", "O", "O", "Ga", "Ga", "Ga", "Ga", "Ga", "Ga", "Ga", "Ga", "O", "O", "O", "O", "O", "O", "O", "O", "Ga", "Ga", "Ga", "Ga", "Ga", "O", "Ga", "O", "Ga", "O", "Ga", "O", "O", "O", "O", "O", "O", "O", "O", "O", "O", "O", "Sc", "Sc", "Sc", "Sc", "Ga", "O", "O", "Ga", "Ga", "As", "As", "Sc", "As", "Sc", "As", "As", "Sc", "Ga", "Sc", "Sc", "Sc", "Sc", "As", "As", "As", "Sc", "As", "As", "Sc", "Sc", "Sc", "Sc", "Sc", "As", "As", "As", "As", "As"], "cartesian_positions_angstrom": [[1.476, 1.838, -15.517], [0.136, 9.737, -15.446], [2.733, 5.225, -15.291], [-3.56, 5.216, -15.279], [0.345, 4.074, -15.236], [-0.929, 6.35, -15.18], [-2.112, 2.874, -15.163], [1.499, 7.546, -15.004], [-2.216, 8.662, -14.953], [5.266, 6.34, -14.739], [-2.27, 4.861, -13.234], [-4.692, 5.765, -12.757], [1.446, 1.443, -11.256], [-4.678, 4.448, -11.178], [1.55, 7.392, -11.125], [4.54, 4.306, -11.122], [-1.381, 1.645, -11.115], [-2.985, 2.936, -11.039], [-1.544, 7.377, -11.07], [1.407, 4.19, -11.069], [3.033, 2.958, -10.93], [-0.029, 8.677, -10.87], [-1.396, 4.254, -10.895], [-0.013, 2.958, -10.737], [1.508, 5.816, -10.132], [4.551, 5.874, -10.131], [-1.484, 5.858, -10.026], [-4.582, 5.878, -9.902], [3.034, 5.847, -9.099], [0.044, 5.91, -9.022], [-3.024, 5.879, -9.014], [-0.059, 0.058, -9.007], [-3.053, 2.924, -8.972], [3.024, 2.885, -8.92], [-0.002, 8.742, -8.891], [0.038, 2.837, -8.871], [-1.539, 2.926, -7.882], [1.539, 8.732, -7.852], [-1.531, 8.743, -7.836], [1.54, 2.938, -7.796], [3.039, 5.774, -7.072], [0.009, 5.762, -7.055], [-0.019, 11.558, -7.03], [-3.029, 5.748, -7.025], [-1.51, 4.548, -7.055], [-4.557, 4.558, -7.048], [1.531, 4.564, -7.011], [4.54, 4.55, -7.011], [4.54, 7.154, -6.92], [1.533, 7.154, -6.91], [-1.519, 7.15, -6.91], [-4.551, 7.138, -6.898], [-3.033, 5.956, -5.074], [-0.002, 0.151, -5.078], [-0.002, 5.959, -5.084], [3.04, 5.962, -5.079], [-3.038, 8.578, -4.931], [0.0, 2.77, -4.931], [0.0, 8.578, -4.931], [3.038, 8.578, -4.931], [-1.519, 7.369, -4.864], [1.519, 1.561, -4.864], [1.519, 7.369, -4.864], [-1.519, 1.561, -4.864], [-3.038, 4.38, -4.054], [0.0, 10.188, -4.054], [0.0, 4.38, -4.054], [3.038, 4.38, -4.054], [-1.519, 4.423, -3.02], [-4.557, 4.423, -3.02], [1.519, 4.423, -3.02], [4.557, 4.423, -3.02], [-1.519, 7.234, -2.931], [-4.557, 7.234, -2.931], [1.519, 7.234, -2.931], [4.557, 7.234, -2.931], [0.0, 7.276, -1.897], [-3.038, 7.276, -1.897], [3.038, 7.276, -1.897], [0.0, 1.469, -1.897], [-1.519, 4.288, -1.087], [1.519, 10.096, -1.087], [1.519, 4.288, -1.087], [-1.519, 10.096, -1.087], [0.0, 3.079, -1.02], [-3.038, 3.079, -1.02], [3.038, 3.079, -1.02], [0.0, 8.886, -1.02], [0.0, 5.69, -0.913], [-3.038, 5.69, -0.913], [3.038, 5.69, -0.913], [0.0, 11.498, -0.913], [-1.519, 4.504, 0.913], [-4.557, 4.504, 0.913], [1.519, 4.504, 0.913], [4.557, 4.504, 0.913], [-1.519, 7.116, 1.02], [-4.557, 7.116, 1.02], [1.519, 7.116, 1.02], [4.557, 7.116, 1.02], [0.0, 5.907, 1.087], [-3.038, 5.907, 1.087], [3.038, 5.907, 1.087], [0.0, 0.099, 1.087], [-1.519, 2.918, 1.897], [1.519, 8.726, 1.897], [1.519, 2.918, 1.897], [-1.519, 8.726, 1.897], [0.0, 2.961, 2.931], [-3.038, 2.961, 2.931], [3.038, 2.961, 2.931], [0.0, 8.769, 2.931], [0.0, 5.772, 3.02], [-3.038, 5.772, 3.02], [3.038, 5.772, 3.02], [0.0, 11.58, 3.02], [1.519, 5.814, 4.054], [-1.519, 5.814, 4.054], [4.557, 5.814, 4.054], [-4.557, 5.814, 4.054], [0.0, 2.826, 4.864], [3.038, 8.634, 4.864], [-3.038, 8.634, 4.864], [0.0, 8.634, 4.864], [1.519, 1.616, 4.931], [-1.519, 1.616, 4.931], [-1.519, 7.424, 4.931], [1.519, 7.424, 4.931], [1.518, 4.232, 5.06], [-1.515, 4.233, 5.062], [-1.518, 10.041, 5.061], [1.516, 10.041, 5.06], [-3.041, 3.046, 6.891], [3.037, 3.048, 6.895], [-0.006, 3.047, 6.897], [0.011, 8.856, 6.898], [-3.036, 5.655, 6.974], [3.03, 5.656, 6.995], [0.002, 11.473, 6.996], [0.001, 5.668, 6.997], [4.561, 4.458, 7.02], [1.508, 4.453, 7.027], [-4.555, 4.454, 7.034], [-1.519, 4.455, 7.036], [-3.027, 7.262, 7.839], [3.026, 7.269, 7.85], [-0.012, 1.467, 7.865], [0.015, 7.276, 7.873], [-4.549, 7.245, 8.897], [-1.516, 7.255, 8.906], [4.532, 7.289, 8.919], [1.534, 7.306, 8.949], [-1.501, 10.162, 8.962], [1.491, 4.352, 8.981], [-1.531, 4.338, 8.998], [1.544, 10.152, 9.005], [3.038, 4.35, 9.935], [0.003, 10.173, 9.998], [-3.027, 4.38, 10.028], [-0.01, 4.376, 10.029], [1.509, 1.603, 10.792], [-0.047, 2.744, 10.871], [-1.499, 7.388, 10.828], [-3.017, 8.576, 10.891], [-1.506, 1.514, 10.834], [0.014, 8.588, 10.926], [1.488, 7.369, 10.881], [3.031, 5.955, 10.912], [-0.001, 0.118, 11.015], [-0.038, 5.956, 11.038], [-2.981, 5.907, 11.068], [3.028, 8.684, 11.198], [1.359, 4.328, 12.725], [-4.568, 7.172, 12.714], [4.402, 7.143, 12.876], [-1.432, 7.206, 12.906], [1.645, 7.182, 12.901], [-1.452, 10.23, 12.986], [2.982, 5.535, 12.954], [6.033, 5.837, 13.16], [-2.994, 5.828, 13.169], [0.052, 5.761, 13.19], [3.159, 8.516, 13.336], [-1.616, 4.279, 13.563], [-4.521, 4.701, 13.819], [1.662, 2.854, 13.824], [-1.861, 8.703, 13.961], [1.393, 5.161, 15.702], [0.294, 1.574, 15.679], [-1.058, 3.931, 15.733], [2.89, 8.328, 15.893], [-4.551, 4.894, 15.872], [-2.254, 6.256, 15.973], [-0.788, 9.374, 16.015], [2.683, 2.775, 16.303], [0.684, 7.423, 16.368], [0.221, 1.521, 18.621], [1.481, 5.061, 18.654], [2.776, 8.494, 18.669], [-2.19, 6.153, 18.666], [-0.919, 3.873, 18.683], [-4.616, 4.995, 18.709], [3.918, 6.166, 18.705], [-0.962, 9.683, 18.728], [0.284, 7.346, 18.813], [2.663, 2.704, 18.886], [-0.927, 3.851, 21.526], [3.911, 6.2, 21.489], [2.705, 2.689, 21.558], [-4.592, 5.013, 21.461], [0.32, 7.322, 21.509], [-0.942, 9.651, 21.43], [-2.161, 6.173, 21.461], [2.712, 8.522, 21.546], [1.494, 4.997, 21.577], [0.296, 1.54, 21.52]]}, "structure_relaxed_in_r2scan": {"lattice_angstrom": [[6.077, 5.808, 0.0], [-6.077, 5.808, 0.0], [3.617, 2.131, 39.495]], "species": ["Sc", "Sc", "Sc", "As", "As", "Sc", "Sc", "As", "As", "As", "As", "Sc", "O", "O", "O", "O", "O", "Sc", "O", "O", "Sc", "Sc", "O", "Ga", "Ga", "Ga", "Ga", "Ga", "O", "O", "O", "O", "O", "O", "O", "O", "Ga", "Ga", "Ga", "Ga", "Ga", "Ga", "Ga", "Ga", "O", "O", "O", "O", "O", "O", "O", "O", "O", "O", "O", "O", "O", "O", "O", "O", "Ga", "Ga", "Ga", "Ga", "Ga", "Ga", "Ga", "Ga", "O", "O", "O", "O", "O", "O", "O", "O", "Ga", "Ga", "Ga", "Ga", "Ga", "Ga", "Ga", "Ga", "O", "O", "O", "O", "O", "O", "O", "O", "O", "O", "O", "O", "O", "O", "O", "O", "Ga", "Ga", "Ga", "Ga", "Ga", "Ga", "Ga", "Ga", "O", "O", "O", "O", "O", "O", "O", "O", "Ga", "Ga", "Ga", "Ga", "Ga", "Ga", "Ga", "Ga", "O", "O", "O", "O", "O", "O", "O", "O", "O", "O", "O", "O", "O", "O", "O", "O", "Ga", "Ga", "Ga", "Ga", "Ga", "Ga", "Ga", "Ga", "O", "O", "O", "O", "O", "O", "O", "O", "Ga", "Ga", "Ga", "Ga", "Ga", "O", "Ga", "O", "Ga", "O", "Ga", "O", "O", "O", "O", "O", "O", "O", "O", "O", "O", "O", "Sc", "Sc", "Sc", "Sc", "Ga", "O", "O", "Ga", "Ga", "As", "As", "Sc", "As", "Sc", "As", "As", "Sc", "Ga", "Sc", "Sc", "Sc", "Sc", "As", "As", "As", "Sc", "As", "As", "Sc", "Sc", "Sc", "Sc", "Sc", "As", "As", "As", "As", "As"], "cartesian_positions_angstrom": [[1.492, 1.833, -15.523], [0.16, 9.739, -15.442], [2.742, 5.224, -15.303], [-3.528, 5.212, -15.244], [0.353, 4.073, -15.244], [-0.915, 6.359, -15.237], [-2.083, 2.854, -15.206], [1.508, 7.542, -14.98], [-2.208, 8.67, -14.936], [5.281, 6.335, -14.692], [-2.223, 4.852, -13.229], [-4.684, 5.774, -12.818], [1.431, 1.462, -11.23], [-4.674, 4.444, -11.178], [1.556, 7.396, -11.078], [4.528, 4.3, -11.07], [-1.39, 1.638, -11.067], [-2.981, 2.953, -11.119], [-1.548, 7.38, -11.015], [1.405, 4.193, -11.01], [3.028, 2.954, -10.95], [-0.024, 8.684, -10.892], [-1.397, 4.226, -10.798], [-0.004, 2.934, -10.721], [1.506, 5.823, -10.108], [4.55, 5.872, -10.106], [-1.494, 5.854, -10.002], [-4.582, 5.87, -9.931], [3.032, 5.847, -9.057], [0.038, 5.919, -8.987], [-3.043, 5.884, -8.986], [-0.045, 0.047, -8.984], [-3.062, 2.93, -8.961], [3.024, 2.891, -8.9], [-0.002, 8.748, -8.883], [0.039, 2.837, -8.838], [-1.552, 2.931, -7.898], [1.539, 8.735, -7.862], [-1.528, 8.745, -7.844], [1.545, 2.939, -7.792], [3.039, 5.773, -7.074], [0.008, 5.757, -7.052], [-0.017, 11.554, -7.035], [-3.035, 5.742, -7.028], [-1.513, 4.544, -7.021], [-4.562, 4.547, -6.996], [1.531, 4.56, -6.971], [4.539, 4.546, -6.98], [4.54, 7.158, -6.894], [1.529, 7.157, -6.88], [-1.52, 7.153, -6.881], [-4.551, 7.14, -6.863], [-3.032, 5.962, -5.047], [-0.005, 0.157, -5.051], [-0.004, 5.965, -5.055], [3.04, 5.969, -5.049], [-3.038, 8.578, -4.931], [0.0, 2.77, -4.931], [0.0, 8.578, -4.931], [3.038, 8.578, -4.931], [-1.519, 7.369, -4.864], [1.519, 1.561, -4.864], [1.519, 7.369, -4.864], [-1.519, 1.561, -4.864], [-3.038, 4.38, -4.054], [0.0, 10.188, -4.054], [0.0, 4.38, -4.054], [3.038, 4.38, -4.054], [-1.519, 4.423, -3.02], [-4.557, 4.423, -3.02], [1.519, 4.423, -3.02], [4.557, 4.423, -3.02], [-1.519, 7.234, -2.931], [-4.557, 7.234, -2.931], [1.519, 7.234, -2.931], [4.557, 7.234, -2.931], [0.0, 7.276, -1.897], [-3.038, 7.276, -1.897], [3.038, 7.276, -1.897], [0.0, 1.469, -1.897], [-1.519, 4.288, -1.087], [1.519, 10.096, -1.087], [1.519, 4.288, -1.087], [-1.519, 10.096, -1.087], [0.0, 3.079, -1.02], [-3.038, 3.079, -1.02], [3.038, 3.079, -1.02], [0.0, 8.886, -1.02], [0.0, 5.69, -0.913], [-3.038, 5.69, -0.913], [3.038, 5.69, -0.913], [0.0, 11.498, -0.913], [-1.519, 4.504, 0.913], [-4.557, 4.504, 0.913], [1.519, 4.504, 0.913], [4.557, 4.504, 0.913], [-1.519, 7.116, 1.02], [-4.557, 7.116, 1.02], [1.519, 7.116, 1.02], [4.557, 7.116, 1.02], [0.0, 5.907, 1.087], [-3.038, 5.907, 1.087], [3.038, 5.907, 1.087], [0.0, 0.099, 1.087], [-1.519, 2.918, 1.897], [1.519, 8.726, 1.897], [1.519, 2.918, 1.897], [-1.519, 8.726, 1.897], [0.0, 2.961, 2.931], [-3.038, 2.961, 2.931], [3.038, 2.961, 2.931], [0.0, 8.769, 2.931], [0.0, 5.772, 3.02], [-3.038, 5.772, 3.02], [3.038, 5.772, 3.02], [0.0, 11.58, 3.02], [1.519, 5.814, 4.054], [-1.519, 5.814, 4.054], [4.557, 5.814, 4.054], [-4.557, 5.814, 4.054], [0.0, 2.826, 4.864], [3.038, 8.634, 4.864], [-3.038, 8.634, 4.864], [0.0, 8.634, 4.864], [1.519, 1.616, 4.931], [-1.519, 1.616, 4.931], [-1.519, 7.424, 4.931], [1.519, 7.424, 4.931], [1.517, 4.224, 5.029], [-1.516, 4.225, 5.031], [-1.518, 10.033, 5.03], [1.516, 10.033, 5.029], [-3.041, 3.042, 6.864], [3.037, 3.046, 6.865], [-0.007, 3.045, 6.869], [0.01, 8.853, 6.87], [-3.035, 5.659, 6.932], [3.03, 5.66, 6.945], [0.001, 11.477, 6.952], [0.003, 5.672, 6.953], [4.561, 4.459, 7.021], [1.51, 4.454, 7.029], [-4.555, 4.456, 7.036], [-1.517, 4.458, 7.038], [-3.028, 7.257, 7.836], [3.024, 7.259, 7.848], [-0.017, 1.461, 7.865], [0.014, 7.269, 7.873], [-4.552, 7.241, 8.866], [-1.518, 7.253, 8.878], [4.53, 7.278, 8.894], [1.532, 7.296, 8.922], [-1.505, 10.167, 8.938], [1.494, 4.353, 8.956], [-1.524, 4.344, 8.969], [1.541, 10.159, 8.974], [3.037, 4.346, 9.94], [0.001, 10.172, 9.992], [-3.025, 4.369, 10.013], [-0.005, 4.369, 10.029], [1.511, 1.571, 10.786], [-0.045, 2.723, 10.82], [-1.498, 7.368, 10.832], [-3.018, 8.553, 10.837], [-1.517, 1.507, 10.845], [0.015, 8.574, 10.871], [1.494, 7.362, 10.891], [3.031, 5.949, 10.89], [0.006, 0.118, 10.989], [-0.048, 5.955, 11.001], [-2.995, 5.904, 11.036], [3.034, 8.66, 11.122], [1.354, 4.334, 12.662], [-4.568, 7.179, 12.69], [4.396, 7.139, 12.844], [-1.434, 7.213, 12.857], [1.639, 7.173, 12.854], [-1.459, 10.243, 12.938], [2.963, 5.53, 12.986], [6.036, 5.846, 13.187], [-2.993, 5.821, 13.192], [0.038, 5.747, 13.204], [3.184, 8.501, 13.407], [-1.622, 4.291, 13.515], [-4.526, 4.733, 13.826], [1.617, 2.867, 13.809], [-1.854, 8.712, 13.926], [1.403, 5.193, 15.647], [0.3, 1.578, 15.655], [-1.05, 3.96, 15.781], [2.902, 8.316, 15.872], [-4.535, 4.903, 15.882], [-2.251, 6.28, 15.952], [-0.782, 9.378, 15.99], [2.66, 2.805, 16.3], [0.665, 7.431, 16.332], [0.236, 1.524, 18.671], [1.5, 5.05, 18.753], [2.766, 8.49, 18.717], [-2.184, 6.168, 18.668], [-0.917, 3.873, 18.659], [-4.6, 5.0, 18.695], [3.924, 6.169, 18.692], [-0.955, 9.679, 18.719], [0.284, 7.345, 18.792], [2.676, 2.702, 18.883], [-0.926, 3.848, 21.489], [3.926, 6.188, 21.47], [2.714, 2.686, 21.559], [-4.581, 5.012, 21.448], [0.311, 7.323, 21.493], [-0.93, 9.649, 21.415], [-2.153, 6.168, 21.446], [2.712, 8.509, 21.529], [1.496, 5.0, 21.56], [0.3, 1.54, 21.509]]}}, {"contact_face": "(110)", "contact_strains_percent": [6.1, 4.6], "area_angstrom2": 70.6, "formula": "As18Ga71O112Sc22", "electron_barrier_eV": 0.23, "hole_barrier_eV": 3.96, "interface_energy_J_per_m2": -1.26, "rough_electron_barriers_at_the_semiconductors_upper_and_lower_faces_from_the_field_in_its_middle_eV": [-0.32, 0.78], "k_mesh": [6, 2, 1], "largest_force_eV_per_angstrom": 0.239, "relaxation_settled": true, "thickest_mixed_layer_angstrom": 1.4, "contact_atoms": 40, "contact_atoms_over_3.6_angstrom_from_the_semiconductors": 20, "structure_from_the_learned_potential": {"lattice_angstrom": [[0.0, 5.808, 0.0], [-12.153, 0.0, 0.0], [3.291, 2.799, 40.013]], "species": ["Sc", "Sc", "Sc", "As", "As", "As", "As", "As", "As", "Ga", "Ga", "Ga", "Sc", "O", "Sc", "Sc", "O", "Sc", "O", "O", "Ga", "O", "O", "O", "O", "O", "O", "O", "O", "O", "O", "Ga", "O", "O", "Ga", "Ga", "Ga", "Ga", "Ga", "Ga", "Ga", "O", "O", "O", "O", "O", "O", "O", "O", "Ga", "Ga", "Ga", "Ga", "Ga", "Ga", "Ga", "Ga", "O", "O", "O", "O", "O", "O", "O", "O", "O", "O", "O", "O", "O", "O", "O", "O", "Ga", "Ga", "Ga", "Ga", "Ga", "Ga", "Ga", "Ga", "O", "O", "O", "O", "O", "O", "O", "O", "Ga", "Ga", "Ga", "Ga", "Ga", "Ga", "Ga", "Ga", "O", "O", "O", "O", "O", "O", "O", "O", "O", "O", "O", "O", "O", "O", "O", "O", "Ga", "Ga", "Ga", "Ga", "Ga", "Ga", "Ga", "Ga", "O", "O", "O", "O", "O", "O", "O", "O", "Ga", "Ga", "Ga", "Ga", "Ga", "Ga", "Ga", "Ga", "O", "O", "O", "O", "O", "O", "O", "O", "O", "O", "O", "O", "O", "O", "O", "O", "Ga", "Ga", "Ga", "Ga", "Ga", "Ga", "Ga", "Ga", "O", "O", "O", "O", "O", "O", "O", "O", "Ga", "Ga", "Ga", "Ga", "Ga", "Ga", "Ga", "Ga", "O", "O", "O", "O", "O", "O", "O", "O", "O", "O", "O", "O", "Ga", "Sc", "Sc", "O", "Ga", "Ga", "Sc", "O", "O", "O", "Sc", "As", "Sc", "As", "As", "Sc", "Sc", "Sc", "Sc", "As", "As", "As", "Sc", "Sc", "Sc", "As", "As", "As", "Sc", "Sc", "Sc", "As", "As", "As"], "cartesian_positions_angstrom": [[-9.145, 0.423, -17.174], [-5.02, 1.408, -16.753], [-1.278, 1.435, -16.733], [-4.959, 4.368, -16.363], [-1.24, 4.406, -16.384], [-10.896, 4.362, -15.985], [-7.433, 4.172, -15.942], [-10.856, 1.87, -15.802], [-7.409, 1.691, -15.428], [-3.126, 1.549, -14.491], [-0.578, 1.578, -14.036], [-9.483, 1.545, -13.946], [-4.534, 4.436, -13.248], [-3.096, -0.032, -13.358], [-1.582, 4.494, -13.152], [-7.631, 4.382, -13.13], [-0.03, 0.015, -13.145], [-10.729, 4.505, -13.047], [-3.073, 3.009, -13.068], [-9.11, -0.037, -13.094], [-6.851, 1.453, -13.032], [-6.104, 5.656, -12.992], [-0.03, 3.032, -12.906], [-9.176, 3.014, -12.836], [-6.058, 3.057, -12.788], [-7.537, 1.556, -11.138], [-1.561, 4.25, -11.058], [-4.508, 4.29, -11.041], [-10.652, 4.262, -10.98], [-1.538, 1.594, -10.979], [-7.624, 4.205, -10.974], [-3.035, 2.808, -10.892], [-4.573, 1.653, -10.941], [-10.629, 1.614, -10.935], [-0.028, 2.782, -10.86], [-9.15, 2.843, -10.806], [-5.984, 2.976, -10.756], [-1.534, 0.008, -10.017], [-4.537, 0.059, -10.019], [-7.586, 0.011, -10.018], [-10.645, 0.035, -9.972], [-6.073, 0.031, -9.019], [-9.094, 0.063, -9.011], [-0.023, 0.029, -8.996], [-3.037, 0.036, -8.988], [-3.038, 2.922, -8.942], [-0.008, 2.917, -8.941], [-9.094, 2.894, -8.917], [-6.084, 2.914, -8.889], [-1.525, 2.92, -7.873], [-10.645, 2.921, -7.873], [-4.532, 2.927, -7.85], [-7.598, 2.935, -7.818], [-6.068, 5.749, -7.034], [-3.033, 5.738, -7.03], [-0.01, 5.737, -7.033], [-9.117, 5.754, -7.032], [-10.627, 4.541, -7.035], [-4.558, 4.538, -6.997], [-7.597, 4.554, -6.998], [-1.52, 4.524, -6.993], [-10.632, 1.34, -6.913], [-4.559, 1.338, -6.903], [-1.518, 1.339, -6.9], [-7.593, 1.339, -6.896], [-3.038, 0.153, -5.065], [0.006, 0.151, -5.07], [-9.119, 0.153, -5.067], [-6.077, 0.154, -5.065], [-3.038, 2.77, -4.931], [0.0, 2.77, -4.931], [-9.115, 2.77, -4.931], [-6.076, 2.77, -4.931], [-1.519, 1.561, -4.864], [-10.634, 1.561, -4.864], [-7.596, 1.561, -4.864], [-4.557, 1.561, -4.864], [-3.038, 4.38, -4.054], [0.0, 4.38, -4.054], [-9.115, 4.38, -4.054], [-6.076, 4.38, -4.054], [-1.519, 4.423, -3.02], [-10.634, 4.423, -3.02], [-7.596, 4.423, -3.02], [-4.557, 4.423, -3.02], [-1.519, 1.426, -2.931], [-10.634, 1.426, -2.931], [-7.596, 1.426, -2.931], [-4.557, 1.426, -2.931], [0.0, 1.469, -1.897], [-9.115, 1.469, -1.897], [-6.076, 1.469, -1.897], [-3.038, 1.469, -1.897], [-1.519, 4.288, -1.087], [-10.634, 4.288, -1.087], [-7.596, 4.288, -1.087], [-4.557, 4.288, -1.087], [0.0, 3.079, -1.02], [-9.115, 3.079, -1.02], [-6.076, 3.079, -1.02], [-3.038, 3.079, -1.02], [0.0, 5.69, -0.913], [-9.115, 5.69, -0.913], [-6.076, 5.69, -0.913], [-3.038, 5.69, -0.913], [-1.519, 4.504, 0.913], [-10.634, 4.504, 0.913], [-7.596, 4.504, 0.913], [-4.557, 4.504, 0.913], [-1.519, 1.308, 1.02], [-10.634, 1.308, 1.02], [-7.596, 1.308, 1.02], [-4.557, 1.308, 1.02], [0.0, 0.099, 1.087], [-9.115, 0.099, 1.087], [-6.076, 0.099, 1.087], [-3.038, 0.099, 1.087], [-1.519, 2.918, 1.897], [-10.634, 2.918, 1.897], [-7.596, 2.918, 1.897], [-4.557, 2.918, 1.897], [0.0, 2.961, 2.931], [-9.115, 2.961, 2.931], [-6.076, 2.961, 2.931], [-3.038, 2.961, 2.931], [0.0, 5.772, 3.02], [-9.115, 5.772, 3.02], [-6.076, 5.772, 3.02], [-3.038, 5.772, 3.02], [-10.634, 0.006, 4.054], [-7.596, 0.006, 4.054], [-4.557, 0.006, 4.054], [-1.519, 0.006, 4.054], [0.0, 2.826, 4.864], [-9.115, 2.826, 4.864], [-6.076, 2.826, 4.864], [-3.038, 2.826, 4.864], [-10.634, 1.616, 4.931], [-7.596, 1.616, 4.931], [-4.557, 1.616, 4.931], [-1.519, 1.616, 4.931], [-10.638, 4.235, 5.073], [-7.593, 4.23, 5.078], [-4.551, 4.234, 5.076], [-1.518, 4.244, 5.09], [-12.146, 3.065, 6.919], [-9.128, 3.028, 6.911], [-6.053, 3.029, 6.926], [-3.046, 3.069, 6.932], [-9.13, 5.63, 7.019], [-6.069, 5.633, 7.02], [-12.138, 5.677, 7.063], [-3.053, 5.695, 7.031], [-1.531, 4.49, 7.033], [-10.646, 4.439, 7.029], [-7.599, 4.433, 7.023], [-4.549, 4.45, 7.038], [-12.11, 1.496, 7.883], [-9.106, 1.439, 7.843], [-6.036, 1.439, 7.854], [-3.028, 1.493, 7.894], [-1.486, 1.572, 8.939], [-7.575, 1.369, 8.894], [-10.591, 1.493, 8.993], [-4.548, 1.443, 9.002], [-1.562, 4.454, 8.989], [-7.631, 4.231, 8.959], [-10.671, 4.314, 9.034], [-4.572, 4.376, 9.052], [-0.046, 4.582, 9.977], [-3.047, 4.468, 10.051], [-6.124, 4.28, 9.979], [-9.135, 4.206, 9.99], [-1.463, 1.622, 10.823], [-7.534, 1.405, 10.77], [-4.464, 1.69, 10.9], [-10.454, 1.271, 10.897], [-2.991, 2.871, 10.986], [-6.11, 2.687, 10.977], [-9.017, 2.638, 11.004], [-12.134, 0.332, 10.97], [-2.979, 0.208, 11.132], [-0.279, 3.24, 11.241], [-9.055, -0.094, 11.13], [-6.404, 5.652, 11.197], [-4.629, 1.421, 12.806], [-1.36, 1.589, 12.868], [-10.703, 1.61, 12.758], [-7.63, 1.355, 13.032], [-0.872, 3.438, 12.992], [-7.606, 5.084, 12.84], [-2.993, 0.435, 13.303], [-2.314, 4.379, 13.738], [-9.208, 2.173, 13.656], [-6.013, 2.12, 13.76], [-11.971, 0.601, 13.928], [-9.02, 4.006, 13.862], [-6.212, 3.993, 13.886], [-11.902, 4.367, 14.24], [-10.132, 4.194, 15.605], [-9.948, 1.22, 15.758], [-1.756, 4.236, 15.773], [-1.853, 1.26, 15.755], [-5.898, 1.224, 15.941], [-5.948, 4.232, 15.915], [-3.82, 1.285, 17.66], [-7.942, 1.292, 17.7], [-12.027, 1.297, 17.613], [-11.984, 4.174, 17.602], [-3.842, 4.176, 17.53], [-8.015, 4.176, 17.514], [-5.925, 4.226, 19.501], [-9.987, 4.161, 19.458], [-1.838, 4.159, 19.492], [-1.779, 1.264, 19.518], [-5.901, 1.296, 19.728], [-10.054, 1.263, 19.474], [-8.192, 1.246, 21.327], [-11.972, 1.295, 21.449], [-3.64, 1.185, 21.35], [-3.801, 4.125, 21.318], [-8.017, 4.117, 21.258], [-12.004, 4.205, 21.371]]}, "structure_relaxed_in_r2scan": {"lattice_angstrom": [[0.0, 5.808, 0.0], [-12.153, 0.0, 0.0], [3.235, 2.75, 39.964]], "species": ["Sc", "Sc", "Sc", "As", "As", "As", "As", "As", "As", "Ga", "Ga", "Ga", "Sc", "O", "Sc", "Sc", "O", "Sc", "O", "O", "Ga", "O", "O", "O", "O", "O", "O", "O", "O", "O", "O", "Ga", "O", "O", "Ga", "Ga", "Ga", "Ga", "Ga", "Ga", "Ga", "O", "O", "O", "O", "O", "O", "O", "O", "Ga", "Ga", "Ga", "Ga", "Ga", "Ga", "Ga", "Ga", "O", "O", "O", "O", "O", "O", "O", "O", "O", "O", "O", "O", "O", "O", "O", "O", "Ga", "Ga", "Ga", "Ga", "Ga", "Ga", "Ga", "Ga", "O", "O", "O", "O", "O", "O", "O", "O", "Ga", "Ga", "Ga", "Ga", "Ga", "Ga", "Ga", "Ga", "O", "O", "O", "O", "O", "O", "O", "O", "O", "O", "O", "O", "O", "O", "O", "O", "Ga", "Ga", "Ga", "Ga", "Ga", "Ga", "Ga", "Ga", "O", "O", "O", "O", "O", "O", "O", "O", "Ga", "Ga", "Ga", "Ga", "Ga", "Ga", "Ga", "Ga", "O", "O", "O", "O", "O", "O", "O", "O", "O", "O", "O", "O", "O", "O", "O", "O", "Ga", "Ga", "Ga", "Ga", "Ga", "Ga", "Ga", "Ga", "O", "O", "O", "O", "O", "O", "O", "O", "Ga", "Ga", "Ga", "Ga", "Ga", "Ga", "Ga", "Ga", "O", "O", "O", "O", "O", "O", "O", "O", "O", "O", "O", "O", "Ga", "Sc", "Sc", "O", "Ga", "Ga", "Sc", "O", "O", "O", "Sc", "As", "Sc", "As", "As", "Sc", "Sc", "Sc", "Sc", "As", "As", "As", "Sc", "Sc", "Sc", "As", "As", "As", "Sc", "Sc", "Sc", "As", "As", "As"], "cartesian_positions_angstrom": [[-9.112, 0.31, -17.325], [-4.879, 1.456, -16.71], [-1.192, 1.45, -16.711], [-4.875, 4.325, -16.472], [-1.2, 4.322, -16.471], [-10.556, 4.268, -15.9], [-7.679, 4.278, -15.899], [-10.703, 1.768, -15.636], [-7.526, 1.774, -15.649], [-3.034, 1.544, -14.394], [-0.419, 1.576, -13.987], [-9.111, 1.611, -13.82], [-4.537, 4.449, -13.212], [-3.038, -0.067, -13.336], [-1.539, 4.453, -13.196], [-7.566, 4.546, -13.013], [-0.044, -0.006, -13.094], [-10.661, 4.542, -13.019], [-3.037, 2.996, -12.976], [-9.115, 0.009, -12.958], [-5.643, 1.579, -14.005], [-6.028, 5.801, -13.095], [0.003, 3.03, -12.852], [-9.112, 3.104, -12.741], [-6.077, 3.033, -12.85], [-7.594, 1.638, -10.849], [-1.548, 4.248, -11.029], [-4.532, 4.245, -11.032], [-10.664, 4.262, -10.919], [-1.525, 1.612, -10.916], [-7.565, 4.264, -10.918], [-3.04, 2.809, -10.907], [-4.553, 1.609, -10.918], [-10.635, 1.636, -10.853], [-0.014, 2.816, -10.838], [-9.113, 2.83, -10.776], [-6.064, 2.813, -10.837], [-1.53, 0.006, -10.014], [-4.548, 0.002, -10.016], [-7.586, 0.043, -9.947], [-10.645, 0.04, -9.949], [-6.048, 0.025, -8.95], [-9.117, 0.034, -8.934], [-0.029, 0.026, -8.95], [-3.04, 0.012, -8.966], [-3.038, 2.921, -8.916], [-0.012, 2.931, -8.884], [-9.116, 2.944, -8.85], [-6.065, 2.931, -8.882], [-1.536, 2.929, -7.863], [-10.651, 2.937, -7.84], [-4.541, 2.929, -7.862], [-7.581, 2.936, -7.84], [-6.064, 5.736, -7.024], [-3.04, 5.735, -7.032], [-0.015, 5.736, -7.024], [-9.116, 5.736, -7.015], [-10.644, 4.536, -6.932], [-4.551, 4.521, -6.933], [-7.588, 4.535, -6.931], [-1.528, 4.522, -6.934], [-10.642, 1.341, -6.862], [-4.552, 1.34, -6.865], [-1.527, 1.339, -6.865], [-7.589, 1.341, -6.862], [-3.038, 0.164, -5.022], [-0.003, 0.164, -5.022], [-9.115, 0.165, -5.021], [-6.074, 0.164, -5.021], [-3.038, 2.77, -4.931], [0.0, 2.77, -4.931], [-9.115, 2.77, -4.931], [-6.076, 2.77, -4.931], [-1.519, 1.561, -4.864], [-10.634, 1.561, -4.864], [-7.596, 1.561, -4.864], [-4.557, 1.561, -4.864], [-3.038, 4.38, -4.054], [0.0, 4.38, -4.054], [-9.115, 4.38, -4.054], [-6.076, 4.38, -4.054], [-1.519, 4.423, -3.02], [-10.634, 4.423, -3.02], [-7.596, 4.423, -3.02], [-4.557, 4.423, -3.02], [-1.519, 1.426, -2.931], [-10.634, 1.426, -2.931], [-7.596, 1.426, -2.931], [-4.557, 1.426, -2.931], [0.0, 1.469, -1.897], [-9.115, 1.469, -1.897], [-6.076, 1.469, -1.897], [-3.038, 1.469, -1.897], [-1.519, 4.288, -1.087], [-10.634, 4.288, -1.087], [-7.596, 4.288, -1.087], [-4.557, 4.288, -1.087], [0.0, 3.079, -1.02], [-9.115, 3.079, -1.02], [-6.076, 3.079, -1.02], [-3.038, 3.079, -1.02], [0.0, 5.69, -0.913], [-9.115, 5.69, -0.913], [-6.076, 5.69, -0.913], [-3.038, 5.69, -0.913], [-1.519, 4.504, 0.913], [-10.634, 4.504, 0.913], [-7.596, 4.504, 0.913], [-4.557, 4.504, 0.913], [-1.519, 1.308, 1.02], [-10.634, 1.308, 1.02], [-7.596, 1.308, 1.02], [-4.557, 1.308, 1.02], [0.0, 0.099, 1.087], [-9.115, 0.099, 1.087], [-6.076, 0.099, 1.087], [-3.038, 0.099, 1.087], [-1.519, 2.918, 1.897], [-10.634, 2.918, 1.897], [-7.596, 2.918, 1.897], [-4.557, 2.918, 1.897], [0.0, 2.961, 2.931], [-9.115, 2.961, 2.931], [-6.076, 2.961, 2.931], [-3.038, 2.961, 2.931], [0.0, 5.772, 3.02], [-9.115, 5.772, 3.02], [-6.076, 5.772, 3.02], [-3.038, 5.772, 3.02], [-10.634, 0.006, 4.054], [-7.596, 0.006, 4.054], [-4.557, 0.006, 4.054], [-1.519, 0.006, 4.054], [0.0, 2.826, 4.864], [-9.115, 2.826, 4.864], [-6.076, 2.826, 4.864], [-3.038, 2.826, 4.864], [-10.634, 1.616, 4.931], [-7.596, 1.616, 4.931], [-4.557, 1.616, 4.931], [-1.519, 1.616, 4.931], [-10.638, 4.228, 5.044], [-7.593, 4.224, 5.048], [-4.554, 4.227, 5.048], [-1.52, 4.235, 5.056], [-12.149, 3.066, 6.881], [-9.124, 3.031, 6.872], [-6.056, 3.028, 6.889], [-3.048, 3.066, 6.892], [-9.126, 5.647, 6.965], [-6.069, 5.644, 6.964], [-12.144, 5.683, 6.999], [-3.053, 5.699, 6.972], [-1.533, 4.49, 7.024], [-10.642, 4.449, 7.027], [-7.598, 4.444, 7.019], [-4.552, 4.455, 7.042], [-12.116, 1.49, 7.873], [-9.099, 1.444, 7.848], [-6.043, 1.435, 7.86], [-3.031, 1.486, 7.885], [-1.491, 1.575, 8.902], [-7.574, 1.362, 8.878], [-10.598, 1.493, 8.939], [-4.545, 1.432, 8.958], [-1.567, 4.462, 8.947], [-7.628, 4.239, 8.921], [-10.664, 4.322, 8.984], [-4.575, 4.379, 9.01], [-0.044, 4.578, 9.944], [-3.048, 4.461, 10.041], [-6.125, 4.25, 9.97], [-9.13, 4.235, 9.981], [-1.475, 1.612, 10.825], [-7.553, 1.372, 10.803], [-4.463, 1.637, 10.904], [-10.467, 1.303, 10.892], [-3.012, 2.847, 10.914], [-6.102, 2.643, 10.909], [-9.033, 2.647, 10.921], [-12.133, 0.35, 10.873], [-2.976, 0.209, 11.081], [-0.276, 3.233, 11.182], [-9.065, -0.046, 11.053], [-6.385, 5.622, 11.166], [-4.61, 1.39, 12.783], [-1.332, 1.584, 12.823], [-10.705, 1.617, 12.734], [-7.609, 1.371, 12.939], [-0.789, 3.421, 12.976], [-7.506, 5.061, 12.931], [-2.962, 0.434, 13.374], [-2.233, 4.39, 13.673], [-9.191, 2.136, 13.654], [-5.991, 2.095, 13.757], [-11.948, 0.579, 13.965], [-8.958, 3.976, 13.817], [-6.11, 3.974, 13.875], [-11.828, 4.353, 14.194], [-10.043, 4.181, 15.605], [-9.888, 1.18, 15.742], [-1.738, 4.174, 15.746], [-1.823, 1.228, 15.736], [-5.892, 1.174, 15.92], [-5.899, 4.194, 15.932], [-3.814, 1.237, 17.687], [-7.895, 1.249, 17.748], [-11.985, 1.245, 17.598], [-11.943, 4.132, 17.545], [-3.795, 4.138, 17.538], [-7.975, 4.139, 17.536], [-5.881, 4.228, 19.493], [-9.992, 4.109, 19.457], [-1.755, 4.104, 19.466], [-1.733, 1.202, 19.467], [-5.875, 1.269, 19.778], [-10.031, 1.2, 19.452], [-8.263, 1.117, 21.4], [-11.957, 1.232, 21.45], [-3.505, 1.12, 21.396], [-3.719, 4.044, 21.245], [-8.042, 4.042, 21.252], [-11.953, 4.12, 21.327]]}}], "notes_on_the_results": {"notes": ["in cells 1, 2 and 3 one or more of the contact's atoms have at least four O neighbours, as in their oxide, which the mixed layer's thickness can miss; the barrier is that of this reacted interface", "in cell 2 the two interfaces together hold much more O than the semiconductor's formula gives, as the search could add and remove atoms; a real contact with less O to draw on could have another barrier", "at electron barriers under 0.31 eV the Fermi level is inside r²SCAN's own conduction band, whose electrons may hold the barrier up", "in 2 of its 3 cells the two crystals have mixed, so the interface isn't abrupt: the barrier there is that of the mixed layer found, and not of the contact's own crystal and face, and the interface energy includes the heat of that reaction, as far as this thin cell and short search let it go", "the search could add or remove atoms at the chemical potentials given, as if from a reservoir, and the interface energy includes what that gained; had the two crystals been their only source, with pure elements left over, the same cells would give 0.73 J/m², or less if those elements reacted in turn", "the valence edge is the highest level on the k-mesh, without spin–orbit coupling, so the gap and the hole barrier may be a little over this method's converged values"]}, "run_times": ["structure search with the learned potential PET-MAD, 3 runs (216 to 233 atoms): 677 to 1,531 s each on 16 vCPUs (AMD EPYC, Intel Xeon).", "r²SCAN relaxation, 3 runs (216 to 233 atoms): 430 to 984 s each on 16 vCPUs (Intel Xeon).", "r²SCAN single point (233 atoms): 687 s on 60 vCPUs (AMD EPYC).", "r²SCAN single point (216 atoms): 257 s on 60 vCPUs (AMD EPYC).", "r²SCAN single point (223 atoms): 340 s on 16 vCPUs (AMD EPYC)."]}